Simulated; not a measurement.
{"series": "Permittivity and gap: a (hkl) superlattice of perovskite SrTiO₃ and CaTiO₃, with 1 and 3 planes of cations in turn, stress-free", "what_changes": "the layers' plane", "about": "These values are gathered from the members' own records, and the series may have further members that aren't given here. A pair of members is compared in the methods that have both. The methods disagree on it if two put it in opposite orders, each by more than any stated margin, and it's otherwise too close to tell if one is within that margin. Signs are counted likewise. A percentage is null where the mean size is within the margin. Agreement between methods doesn't show that they're right.", "quantities": [{"quantity": "1000 over the static permittivity normal to the layers", "methods_and_checks": ["DFT in VASP at 0 K, in small ordered cells, from structures that the learned potential PET-MAD proposed. Each functional has its own relaxations. A ferroelectric cell's permittivity is that of one frozen domain. So a dopant or strain that makes it more polar can lower it here, and yet raise it at room temperature, by bringing the Curie point nearer. No such permittivity has a check against measurements. Of the checks against measurements that bear on such cells, r²SCAN+rVV10 passed 2 and missed 2, as the members' records say. None was of a superlattice. Undoped SrTiO₃ is slightly ferroelectric here in r²SCAN+rVV10 and PBEsol, but not in the LDA, so a change that undoes this can raise its permittivity. The real crystal isn't polar even when cold, because of its ions' quantum motion, which is left out here."], "members": [{"member": "(001)", "note": "By formal charges, its ions' shifts give a polarisation in µC/cm² of 0.2 in r²SCAN+rVV10, 0.1 in PBEsol and 2.9 in the LDA. Its own record lists a doubt.", "r²SCAN+rVV10": 3.0, "PBEsol": 2.0, "LDA": 5.0}, {"member": "(110)", "note": "By formal charges, its ions' shifts give a polarisation in µC/cm² of 23.7 in r²SCAN+rVV10, 26 in PBEsol and 23 in the LDA. Its own record lists a doubt.", "r²SCAN+rVV10": 6.1, "PBEsol": 5.3, "LDA": 7.2}, {"member": "(111)", "note": "By formal charges, its ions' shifts give a polarisation in µC/cm² of 6.1 in r²SCAN+rVV10, 7.6 in PBEsol and 3.2 in the LDA. Its own record lists a doubt.", "r²SCAN+rVV10": 2.6, "PBEsol": 2.2, "LDA": 4.9}], "agreement": {"margin": 0.3, "all methods": {"on_each_member's_sign": {"agree": 3, "disagree": 0}, "on_each_pair's_order": {"agree": 2, "disagree": 0, "too_close_to_tell": 1}}, "PBEsol against r²SCAN+rVV10": {"on_each_member's_sign": {"agree": 3, "disagree": 0}, "on_each_pair's_order": {"agree": 2, "disagree": 0, "too_close_to_tell": 1}, "mean_difference": -0.733, "mean_absolute_difference_as_percent_of_the_mean_size": 18.8, "mean_absolute_difference_in_changes_between_members_as_percent_of_their_mean_size": 17.1}, "LDA against r²SCAN+rVV10": {"on_each_member's_sign": {"agree": 3, "disagree": 0}, "on_each_pair's_order": {"agree": 2, "disagree": 0, "too_close_to_tell": 1}, "mean_difference": 1.8, "mean_absolute_difference_as_percent_of_the_mean_size": 46.2, "mean_absolute_difference_in_changes_between_members_as_percent_of_their_mean_size": 34.3}}}, {"quantity": "1000 over the mean static permittivity", "methods_and_checks": ["DFT in VASP at 0 K, in small ordered cells, from structures that the learned potential PET-MAD proposed. Each functional has its own relaxations. A ferroelectric cell's permittivity is that of one frozen domain. So a dopant or strain that makes it more polar can lower it here, and yet raise it at room temperature, by bringing the Curie point nearer. No such permittivity has a check against measurements. Of the checks against measurements that bear on such cells, r²SCAN+rVV10 passed 2 and missed 2, as the members' records say. None was of a superlattice. Undoped SrTiO₃ is slightly ferroelectric here in r²SCAN+rVV10 and PBEsol, but not in the LDA, so a change that undoes this can raise its permittivity. The real crystal isn't polar even when cold, because of its ions' quantum motion, which is left out here."], "members": [{"member": "(001)", "note": "By formal charges, its ions' shifts give a polarisation in µC/cm² of 0.2 in r²SCAN+rVV10, 0.1 in PBEsol and 2.9 in the LDA. Its own record lists a doubt.", "r²SCAN+rVV10": 4.1, "PBEsol": 3.2, "LDA": 4.0}, {"member": "(110)", "note": "By formal charges, its ions' shifts give a polarisation in µC/cm² of 23.7 in r²SCAN+rVV10, 26 in PBEsol and 23 in the LDA. Its own record lists a doubt.", "r²SCAN+rVV10": 7.9, "PBEsol": 7.1, "LDA": 9.0}, {"member": "(111)", "note": "By formal charges, its ions' shifts give a polarisation in µC/cm² of 6.1 in r²SCAN+rVV10, 7.6 in PBEsol and 3.2 in the LDA. Its own record lists a doubt.", "r²SCAN+rVV10": 3.0, "PBEsol": 2.5, "LDA": 5.0}], "agreement": {"margin": 0.3, "all methods": {"on_each_member's_sign": {"agree": 3, "disagree": 0}, "on_each_pair's_order": {"agree": 2, "disagree": 1}}, "PBEsol against r²SCAN+rVV10": {"on_each_member's_sign": {"agree": 3, "disagree": 0}, "on_each_pair's_order": {"agree": 3, "disagree": 0}, "mean_difference": -0.733, "mean_absolute_difference_as_percent_of_the_mean_size": 14.7, "mean_absolute_difference_in_changes_between_members_as_percent_of_their_mean_size": 8.2}, "LDA against r²SCAN+rVV10": {"on_each_member's_sign": {"agree": 3, "disagree": 0}, "on_each_pair's_order": {"agree": 2, "disagree": 1}, "mean_difference": 1.0, "mean_absolute_difference_as_percent_of_the_mean_size": 21.3, "mean_absolute_difference_in_changes_between_members_as_percent_of_their_mean_size": 42.9}}}, {"quantity": "the permittivity between fields of ±1 MV/cm normal to the layers", "methods_and_checks": ["DFT in VASP at 0 K, in small ordered cells, from structures that the learned potential PET-MAD proposed. Each functional has its own relaxations. Of the checks against measurements that bear on such cells, r²SCAN+rVV10 passed none and missed 1, as the members' records say. None was of a superlattice."], "members": [{"member": "(001)", "note": "Its own record lists a doubt.", "r²SCAN+rVV10": 181.0, "PBEsol": 198.0, "LDA": 148.0}, {"member": "(110)", "note": "Its own record lists a doubt.", "r²SCAN+rVV10": 141.0, "PBEsol": 153.0, "LDA": 125.0}, {"member": "(111)", "note": "Its own record lists a doubt.", "r²SCAN+rVV10": 236.0, "PBEsol": 260.0, "LDA": 168.0}], "agreement": {"margin": 5.0, "all methods": {"on_each_member's_sign": {"agree": 3, "disagree": 0}, "on_each_pair's_order": {"agree": 3, "disagree": 0}}, "PBEsol against r²SCAN+rVV10": {"on_each_member's_sign": {"agree": 3, "disagree": 0}, "on_each_pair's_order": {"agree": 3, "disagree": 0}, "mean_difference": 17.7, "mean_absolute_difference_as_percent_of_the_mean_size": 9.5, "mean_absolute_difference_in_changes_between_members_as_percent_of_their_mean_size": 12.6}, "LDA against r²SCAN+rVV10": {"on_each_member's_sign": {"agree": 3, "disagree": 0}, "on_each_pair's_order": {"agree": 3, "disagree": 0}, "mean_difference": -39.0, "mean_absolute_difference_as_percent_of_the_mean_size": 21.0, "mean_absolute_difference_in_changes_between_members_as_percent_of_their_mean_size": 54.7}}}, {"quantity": "the gap, in eV", "methods_and_checks": ["DFT in VASP at 0 K, in small ordered cells, from structures that the learned potential PET-MAD proposed. Each functional has its own relaxations, but for the hybrids and any G₀W₀, which are on the r²SCAN+rVV10 structures. Of the checks against measurements that bear on such cells, HSE06 passed 1 and missed none, as the members' records say. None was of a superlattice."], "members": [{"member": "(001)", "note": "Its own record lists a doubt.", "r²SCAN+rVV10": 2.79, "PBEsol": 2.42, "LDA": 2.38, "HSE06": 3.94, "dielectric-dependent hybrid": 3.85}, {"member": "(110)", "note": "Its own record lists a doubt.", "r²SCAN+rVV10": 2.76, "PBEsol": 2.36, "LDA": 2.37, "HSE06": 3.92, "dielectric-dependent hybrid": 3.9}, {"member": "(111)", "note": "Its own record lists a doubt.", "r²SCAN+rVV10": 2.76, "PBEsol": 2.38, "LDA": 2.36, "HSE06": 3.91, "dielectric-dependent hybrid": 3.81}], "agreement": {"margin": 0.02, "all methods": {"on_each_member's_sign": {"agree": 3, "disagree": 0}, "on_each_pair's_order": {"agree": 0, "disagree": 1, "too_close_to_tell": 2}}, "PBEsol against r²SCAN+rVV10": {"on_each_member's_sign": {"agree": 3, "disagree": 0}, "on_each_pair's_order": {"agree": 2, "disagree": 0, "too_close_to_tell": 1}, "mean_difference": -0.383, "mean_absolute_difference_as_percent_of_the_mean_size": 13.8, "mean_absolute_difference_in_changes_between_members_as_percent_of_their_mean_size": 100.0}, "LDA against r²SCAN+rVV10": {"on_each_member's_sign": {"agree": 3, "disagree": 0}, "on_each_pair's_order": {"agree": 0, "disagree": 0, "too_close_to_tell": 3}, "mean_difference": -0.4, "mean_absolute_difference_as_percent_of_the_mean_size": 14.4, "mean_absolute_difference_in_changes_between_members_as_percent_of_their_mean_size": 66.7}, "HSE06 against r²SCAN+rVV10": {"on_each_member's_sign": {"agree": 3, "disagree": 0}, "on_each_pair's_order": {"agree": 1, "disagree": 0, "too_close_to_tell": 2}, "mean_difference": 1.15, "mean_absolute_difference_as_percent_of_the_mean_size": 41.6, "mean_absolute_difference_in_changes_between_members_as_percent_of_their_mean_size": 33.3}, "dielectric-dependent hybrid against r²SCAN+rVV10": {"on_each_member's_sign": {"agree": 3, "disagree": 0}, "on_each_pair's_order": {"agree": 1, "disagree": 1, "too_close_to_tell": 1}, "mean_difference": 1.08, "mean_absolute_difference_as_percent_of_the_mean_size": 39.1, "mean_absolute_difference_in_changes_between_members_as_percent_of_their_mean_size": 300.0}}}]}